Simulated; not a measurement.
{"formula": "RbGaS2", "space_group": "C2/c", "property": "Bader charges", "method": {"name": "r²SCAN+rVV10, with Bader's analysis of the density", "program": "our DFT code", "known_error": "In our tests on over 100 crystals, our DFT code's and VASP's mean charges of an element differed by 0.01 e in the median, and by about 0.3 e at most, in perchlorates, where our DFT code's match a calculation with all the electrons."}, "notes": ["A Bader charge is not an oxidation state: in a salt it's usually smaller, and in an alloy it also counts how the atoms share the space.", "Our own script averages the atoms' charges, and gives any maximum of the density on a bond between two like atoms of a non-metal or metalloid to those atoms.", "The remaining notes are on the crystal's structure and ground state.", "The gap in r²SCAN+rVV10 is typically 20 to 30% too narrow, by our tests."], "caution": "The crystal's structure or ground state is in some doubt; see the notes after the results.", "values": {"mean_charges_e": {"Rb": 0.83, "Ga": 1.31, "S": -1.07}, "mean_basin_volumes_Å3": {"Rb": 27.0, "Ga": 12.4, "S": 32.1}}, "structure": {"cell": {"a": 10.458, "b": 10.457, "c": 15.39, "beta": 99.79}, "sites": [["Rb", "8f", 0.0366, 0.1872, 0.394], ["Rb", "8f", 0.2142, 0.4381, 0.106], ["Ga", "8f", 0.1029, 0.1891, 0.6673], ["Ga", "8f", 0.1441, 0.436, 0.833], ["S", "4e", 0, 0.4325, 0.25], ["S", "4e", 0, 0.9425, 0.25], ["S", "8f", 0.0433, 0.3126, 0.9248], ["S", "8f", 0.2072, 0.0628, 0.5785], ["S", "8f", 0.2449, 0.1876, 0.2496]], "relaxed_in": "r²SCAN+rVV10", "starting_structure": "a measured one from the Crystallography Open Database"}, "ground_state": {"method": "r²SCAN+rVV10", "program": "our DFT code", "energy_above_hull_meV_per_atom": 0, "magnetic_order": "none"}, "notes_on_the_results": {"notes": ["The remaining notes are on the crystal's structure and ground state.", "Learned potentials relaxed some other structures of this formula and put them higher, and DFT didn't calculate them, so one may still be lower."]}, "run_times": {"this_property": ["Our DFT code, r²SCAN+rVV10 single point with Bader charges (32 atoms, 48 k-points): 29 s on 16 vCPUs (AMD EPYC)."]}}